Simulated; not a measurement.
{"formula": "V5S4", "space_group": "I4/m", "property": "a calculation that gave no result", "of": {"calculation": "a slab", "settings": {"faces": 3, "most_electrons": 2100, "hybrid_electrons": 1200, "states": true, "thickness": 12, "hybrid": false}, "face": "(3 1 0)"}, "method": {"name": "a slab, for the crystal as relaxed in r²SCAN", "program": "dft"}, "notes": ["The remaining notes are on the crystal's structure and ground state.", "r²SCAN can give a metal moments that are too large, or that the real one lacks, and can choose the wrong order."], "structure": {"cell": {"a": 9.061, "c": 3.248}, "sites": [["V", "2a", 0, 0, 0], ["V", "8h", 0.3017, 0.3798, 0], ["S", "8h", 0.0641, 0.2697, 0]], "relaxed_in": "r²SCAN", "starting_structure": "a measured one from the Crystallography Open Database"}, "ground_state": {"method": "r²SCAN", "program": "dft", "energy_above_hull_meV_per_atom": 96, "magnetic_order": "antiferromagnetic"}, "notes_on_the_results": {"notes": ["The slab of (3 1 0) gave no values. A run needed more time or memory than it was given."]}, "run_times": {"this_calculation": ["The learned potential PET-OMat, first guess at the structure, which DFT may not use (18 atoms): 10 s on 4 vCPUs (Intel Xeon).", "The learned potential PET-OMat, screening and relaxations of candidate slabs, 4 runs: from 62 s (at most 141 atoms, 3 faces) to 2.1 min (at most 96 atoms, 11 faces) on 16 vCPUs, summing to 6.1 min.", "r²SCAN relaxation in a fixed cell (36 atoms, 36 k-points, spin-polarised, cell with vacuum, 3 steps): 3.8 min on 16 vCPUs (AMD EPYC).", "r²SCAN relaxation in a fixed cell (36 atoms, 48 k-points, spin-polarised, cell with vacuum, 10 steps): 44 min on 32 vCPUs (AMD EPYC).", "r²SCAN single point, 4 runs (spin-polarised): from 52 s (18 atoms, 935 k-points) to 14 min (36 atoms, 102 k-points, cell with vacuum) on 16 vCPUs (AMD EPYC), summing to 21 min.", "r²SCAN relaxation in a fixed cell, with its SCF unconverged (36 atoms, 48 k-points, spin-polarised, cell with vacuum): 36 min on 16 vCPUs (AMD EPYC).", "r²SCAN relaxation in a fixed cell, with its SCF unconverged, 2 runs (72 atoms, 24 k-points, spin-polarised, cell with vacuum): 54 min to 1.8 h each on 32 vCPUs.", "r²SCAN relaxation in a fixed cell, out of memory (72 atoms, 24 k-points, spin-polarised, cell with vacuum): 6 s on 32 vCPUs (Intel Xeon).", "Together these used 129 vCPU-hours."]}}